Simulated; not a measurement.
{"formula": "C17H20N2O", "space_group": "P1", "property": "effective masses", "method": {"name": "r²SCAN+rVV10 without spin–orbit coupling or phonons, as the bare bands' conductivity masses, averaged over each edge's carriers at 300 K", "program": "The DFT code and BoltzTraP2 26.3.1"}, "notes": ["A carrier's mass is the harmonic mean over directions.", "The distance to the next band is the least at one k-point, among the states within 0.1 eV of the edge.", "A density-of-states mass gives the effective density of states at 300 K, and can lie under the conductivity mass where a band isn't parabolic.", "Coordinates of k are in the reciprocal axes of the conventional cell.", "The remaining notes are on the crystal's structure and ground state.", "In a crystal of molecules, the gap in r²SCAN+rVV10 was typically 35 to 45% narrower than by G₀W₀ in our tests."], "values": {"electron_mass_mₑ": 6.3, "electron_masses_by_direction_mₑ": {"at 15° from [1−1−1]": 3.7, "at 24° from [101]": 7.9, "at 13° from [11−1]": 13}, "electron_density_of_states_mass_mₑ": 8.9, "effective_density_of_conduction_states_at_300_K_per_cm3": 6.6e+20, "conduction_bottom_at": "Γ", "distance_to_the_next_conduction_band_eV": 0.03, "hole_mass_mₑ": 16, "hole_masses_by_direction_mₑ": {"at 12° from b": 7.7, "at 18° from [011]": 29, "at 9° from the normal to the bc plane": 36}, "hole_density_of_states_mass_mₑ": 10, "effective_density_of_valence_states_at_300_K_per_cm3": 8.3e+20, "valence_top_at": "zone-boundary point k = (0, 0.5, 0)", "distance_to_the_next_valence_band_eV": 0.92}, "structure": {"cell": {"a": 5.903, "b": 7.683, "c": 8.872, "alpha": 114.81, "beta": 101.31, "gamma": 99.78}, "sites": [["C", "1a", 0, 0, 0], ["C", "1a", -0.0133, 0.6076, 0.1499], ["C", "1a", 0.0035, 0.778, 0.2996], ["C", "1a", 0.0557, 0.1639, 0.7795], ["C", "1a", 0.1639, 0.9558, 0.9059], ["C", "1a", 0.1917, 0.0384, 0.7955], ["C", "1a", 0.2338, 0.3709, 0.4703], ["C", "1a", 0.5007, 0.4712, 0.5125], ["C", "1a", 0.5396, 0.6911, 0.5607], ["C", "1a", 0.5794, 0.5957, 0.0242], ["C", "1a", 0.5917, 0.3682, 0.357], ["C", "1a", 0.5991, 0.7669, 0.1738], ["C", "1a", 0.6426, 0.3045, 0.6881], ["C", "1a", 0.7747, 0.5151, 0.0103], ["C", "1a", 0.8101, 0.8587, 0.3122], ["C", "1a", 0.8627, 0.1249, 0.9835], ["C", "1a", 0.8905, 0.2074, 0.8729], ["H", "1a", 0.0784, 0.2299, 0.6949], ["H", "1a", 0.1377, 0.545, 0.1403], ["H", "1a", 0.1703, 0.8506, 0.4057], ["H", "1a", 0.1317, 0.376, 0.3562], ["H", "1a", 0.1657, 0.4495, 0.5787], ["H", "1a", 0.2026, 0.2146, 0.4411], ["H", "1a", 0.272, 0.8595, 0.9203], ["H", "1a", 0.3217, 0.0098, 0.7237], ["H", "1a", 0.4127, 0.5225, 0.9181], ["H", "1a", 0.4437, 0.7069, 0.4512], ["H", "1a", 0.4738, 0.7661, 0.671], ["H", "1a", 0.4472, 0.8285, 0.1845], ["H", "1a", 0.4834, 0.3702, 0.2429], ["H", "1a", 0.5788, 0.2133, 0.3272], ["H", "1a", 0.7299, 0.7675, 0.5951], ["H", "1a", 0.7317, 0.6039, 0.7722], ["H", "1a", 0.735, 0.1597, 0.0568], ["H", "1a", 0.7786, 0.4475, 0.3842], ["H", "1a", 0.8185, 0.9892, 0.4287], ["H", "1a", 0.9796, 0.9385, 0.088], ["O", "1a", 0.5559, 0.1324, 0.5694], ["N", "1a", 0.6423, 0.4693, 0.6685], ["N", "1a", 0.7579, 0.341, 0.8585]], "relaxed_in": "r²SCAN+rVV10", "starting_structure": "a measured one from the Crystallography Open Database"}, "ground_state": {"method": "r²SCAN+rVV10", "program": "dft", "energy_above_hull_meV_per_atom": 132, "magnetic_order": "none"}, "notes_on_the_results": {"on_the_method": {"known_error": "We have no test on crystals of molecules or on bands as narrow as its electrons' and holes', whose masses depend strongly on the functional, and whose real carriers often hop as small polarons."}}, "run_times": {"this_property": ["r²SCAN+rVV10 single point with band energies, 5 runs (40 atoms, 36 k-points): from 7 s (bands at 14 k-points) to 56 s (bands at 320 k-points) on 16 vCPUs (AMD EPYC), summing to 2.5 min.", "BoltzTraP2, band interpolation and Boltzmann transport (40 atoms, 5 bands, 368 irreducible k-points): 8 s on 4 vCPUs (AMD EPYC).", "Together these used 40 vCPU-minutes."]}}